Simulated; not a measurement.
{"formula": "CrRhIr", "space_group": "I4mm", "property": "magnetic ground state among collinear orders", "method": {"name": "r²SCAN", "program": "dft", "known_error": "On metals of V to Ni other than oxides and halides in our tests, it told rightly whether a magnet has a net moment or is an antiferromagnet in 82 of 96, made strong magnets' net moments 14% too large on average, and gave moments to 13 of 22 that have no magnetic order. Its competing phases and elements may have used any of our builds. Put on one zero, their energies agreed within 0.13 meV per atom in nine of ten, but about one magnetic run in fifty ended in another state."}, "notes": ["The moments are spins alone, and a site's is that within a sphere whose radius is about 0.4 of its atom's shortest bond.", "The values with spin–orbit coupling rest on a further run, with no atom moved and the spins started along c. All the others leave it out.", "r²SCAN puts the magnetic metals Cr, Fe and Co too low in energy beside many of their compounds, so one that has been made can seem unstable, most of all where that element is among its competing phases.", "Plain r²SCAN's moments in the antiferromagnetic metals that we tested were about right where the measured ones are large, but 1 to 2 μB too high where those are about 2 μB or less. Plain r²SCAN also gives moments, small or large, to many metals that have no magnetic order.", "r²SCAN's large moments on Cr made several metals' volumes over 5% too large in our tests."], "caution": "Some of these results are doubtful; see the notes after them.", "structure": {"cell": {"a": 2.684, "c": 11.367}, "sites": [["Cr", "2a", 0, 0, 0], ["Rh", "2a", 0, 0, 0.3353], ["Ir", "2a", 0, 0, 0.6632]], "relaxed_in": "r²SCAN", "starting_structure": "a calculated one from the Alexandria database"}, "values": {"magnetic_order": "antiferromagnetic", "kind_of_order_is_decided_in_this_method": true, "net_moment_μB_per_formula_unit": 0.0, "site_moments_μB": {"Cr": [2.54, -2.54], "Rh": [0.06, -0.06], "Ir": [0.04, -0.04]}, "with_spin_orbit": {"sizes_of_spin_moments_μB": {"Cr": 2.53}}, "without_it_on_the_same_k_points": {"sizes_of_spin_moments_μB": {"Cr": 2.53}}, "list_of_orders": [{"order": "the ground state's order (spins opposed in all of the Cr–Cr pairs at 2.71 Å and half at 5.90 Å)", "energy_meV_per_magnetic_atom": -185}, {"order": "spins opposed in half of the Cr–Cr pairs at 2.71 Å and half at 5.90 Å", "energy_meV_per_magnetic_atom": -87}, {"order": "spins opposed in half of the Cr–Cr pairs at 2.71 Å and 3/4 at 5.90 Å", "energy_meV_per_magnetic_atom": -67}, {"order": "spins opposed in half of the Cr–Cr pairs at 2.71 Å and 1/4 at 5.90 Å", "energy_meV_per_magnetic_atom": -31}, {"order": "parallel spins", "energy_meV_per_magnetic_atom": 0}]}, "ground_state": {"method": "r²SCAN", "program": "dft", "energy_above_hull_meV_per_atom": 57}, "notes_on_the_results": {"notes": ["By their coarse meshes of k-points, the list's energies can be several meV off.", "Spins are opposed in all of the Cr–Cr pairs at 2.68 Å and in none at 3.80 Å. The spins form alternating (110) layers, 1.9 Å apart.", "This is the lowest state found from eight collinear starts. The list's distances and energies, per Cr, are from rougher runs with fewer k-points, on the structure relaxed from parallel spins. With the two compared states relaxed and with the full k-points, this state lies 214 meV per Cr below parallel spins. The list leaves out further states, from +45 up."]}}